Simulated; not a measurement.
{"formula": "GdI2", "space_group": "P6_3/mmc", "property": "magnetic ordering temperature, exchange couplings and magnons", "method": {"name": "r²SCAN+rVV10 fit to collinear orders' energies, with a classical Monte Carlo", "program": "The DFT code and UppASD 6.0.2", "known_error": "Our tests had too few crystals with such spins to give its error."}, "notes": ["These values belong to the calculated collinear order, which may well not be the real one, and another order would have others.", "The couplings are from the energies of collinear orders, with the relaxed crystal held. 11 runs were made, in cells of up to 24 atoms. The k-meshes have 24 to 98 points.", "The Curie–Weiss temperature is much rougher than an ordering temperature, and can have the wrong sign where couplings compete.", "A coupling's neighbours are the number of such pairs that an atom of its first site has, on average.", "With the same couplings, quantum spins S would have mean-field and Curie–Weiss temperatures (S + 1)/S times as large as these classical ones.", "The model leaves out the spins' dipolar energy, which matters where they order at a few kelvin.", "The values leave out spin–orbit coupling.", "The remaining notes are on the crystal's structure and ground state.", "With spin–orbit coupling a gap in r²SCAN+rVV10 is usually too narrow, so it needn't be nearer the real one than the gap without.", "r²SCAN+rVV10 can choose the wrong magnetic order, or give one to a crystal that really has none."], "caution": "Some of these results are doubtful; see the notes after them.", "structure": {"cell": {"a": 4.085, "c": 15.13}, "sites": [["Gd", "2b", 0, 0, 0.25], ["I", "4f", "1/3", "2/3", 0.1145]], "relaxed_in": "r²SCAN+rVV10", "starting_structure": "a calculated one, made by putting other elements into a structure from the Materials Project or the Crystallography Open Database and relaxing it with the learned potential PET-OMat"}, "values": {"neel_temperature_K": 305, "mean_field_temperature_K": 709, "curie_weiss_temperature_K": 709, "model_keeps_the_order": true, "magnon_bandwidth_meV": 74, "mean_spins_with_what_they_induce_μB": {"Gd": 8.0}, "chief_couplings": [{"pair": "Gd–Gd", "distance_Å": 4.09, "neighbours": 6, "J_meV": 33.8}, {"pair": "Gd–Gd", "distance_Å": 7.08, "neighbours": 6, "J_meV": -2.3}, {"pair": "Gd–Gd", "distance_Å": 8.17, "neighbours": 6, "J_meV": -0.9}]}, "ground_state": {"method": "r²SCAN+rVV10", "program": "dft", "energy_above_hull_meV_per_atom": 0, "magnetic_order": "antiferromagnetic", "kind_of_order_is_decided_in_this_method": false}, "notes_on_the_results": {"notes": ["They are fitted to E = −Σ J e·e over pairs of unit vectors, so a positive J favours parallel spins. There are 4 couplings, out to 8.2 Å, which take in those of longer bonds. Of the couplings, 1 is too small to tell from none, and taken as none. The fit misses the energies by 0.08 meV per spin, where those energies span 130 meV per spin.", "All of one atom's couplings add up to: Gd +183 meV.", "In the model this order is stable against every small turn, so no spiral, canting or other order lies lower.", "In one direction its order has next to no stiffness, since its layers or chains are hardly coupled or since couplings cancel, and a lone layer or chain of such spins never quite orders. So the Monte Carlo's figure is only an estimate: the temperature at which the order spreads across the finite sample that was simulated, or across one of its layers. Whether and where the real crystal orders would depend on its anisotropy and on quantum fluctuations, which are left out.", "The magnons are from linear spin-wave theory without anisotropy, and a softer mode lies below the long waves, so no speed is given for them.", "The remaining notes are on the crystal's structure and ground state.", "The magnetic order is undecided, since the lowest states are too close to rank with confidence.", "The gap depends on the order: in r²SCAN+rVV10 and on the same k-points, another state, with a net moment of 8.0 μB per formula unit, has a gap that is 0.29 eV narrower.", "At its size, the gap in r²SCAN+rVV10 is typically 20 to 40% too narrow, by our tests, and can be under half the real one."]}, "run_times": {"this_property": ["r²SCAN+rVV10 single point, 5 runs (spin-polarised): from 15 s (6 atoms, 98 k-points) to 61 s (12 atoms, 40 k-points) on 4 vCPUs (Intel Xeon), summing to 3.0 min.", "r²SCAN+rVV10 single point, 6 runs (24 atoms, 24 k-points, spin-polarised): 17 to 66 s each on 16 vCPUs (Intel Xeon), summing to 4.0 min.", "UppASD, classical Heisenberg Monte Carlo temperature scan with the model's ground state and spin waves (2 spins and 18 couplings per cell, supercells of some thousands of spins): 53 s on 16 vCPUs (AMD EPYC).", "Together these used 90 vCPU-minutes."]}}